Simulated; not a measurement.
{"formula": "GaP3O9", "space_group": "Cc", "property": "second-order optical susceptibility", "method": {"name": "r²SCAN perturbation theory to third order, for the electrons at low frequency with the ions held", "program": "The DFT code, with our own scripts for the figures over directions", "known_error": "In our tests on 17 crystals with gaps over 1.5 eV in r²SCAN, a main entry was typically 15% from the one measured with infrared light and at worst 3 times it, in NaNO₂, and small entries were far rougher."}, "notes": ["The response has local fields but no excitons, and keeps r²SCAN's own gap, which is about 6.0 eV on its k-mesh, though a mesh can miss the band edges.", "d is half of χ⁽²⁾, in Voigt's notation with x along a, y along b and z normal to both. Symmetry, and Kleinman's at low frequency, gives the entries that aren't listed, and all change sign in the inverted crystal.", "A powder's d is Kurtz and Perry's root mean square over orientations, which ignores phase matching. The largest d is a size, without its sign.", "Miller's ratio is the powder's d over the cube of the mean linear susceptibility.", "The remaining notes are on the crystal's structure and ground state.", "A crystal with this formula and space group has been made, but this one began from another, predicted structure, and needn't have the same arrangement of atoms.", "The gap in r²SCAN is typically 20 to 30% too narrow, by our tests."], "caution": "The crystal's structure or ground state is in some doubt; see the notes after the results.", "values": {"powder_d_pm_per_V": 0.4, "largest_d_with_pump_and_harmonic_polarised_alike_pm_per_V": 0.61, "light_polarised_for_that_d": "at θ = 59° from z and φ = 86° from x", "d_pm_per_V": {"d32": -0.58, "d33": 0.35, "d11": -0.21, "d13": 0.14, "d31": 0.12, "d12": -0.1}, "refractive_indices_for_light_polarised": {"at θ = 18° from z and φ = 0° from x": 1.609, "along b": 1.617, "at θ = 72° from z and φ = 180° from x": 1.625}, "miller_ratio_pm_per_V": 0.094}, "structure": {"cell": {"a": 13.005, "b": 6.403, "c": 9.331, "beta": 126.53}, "sites": [["Ga", "4a", 0, 0.239, 0], ["P", "4a", 0.1354, 0.1022, 0.8214], ["P", "4a", 0.2432, 0.4513, 0.7362], ["P", "4a", 0.3628, 0.0859, 0.676], ["O", "4a", 0.026, 0.1154, 0.8327], ["O", "4a", 0.1186, 0.0378, 0.1819], ["O", "4a", 0.1524, 0.4046, 0.0892], ["O", "4a", 0.1656, 0.3294, 0.7906], ["O", "4a", 0.2653, 0.0525, 0.0084], ["O", "4a", 0.2783, 0.2832, 0.6465], ["O", "4a", 0.3589, 0.4596, 0.4028], ["O", "4a", 0.3988, 0.0277, 0.3392], ["O", "4a", 0.4684, 0.1514, 0.6659]], "relaxed_in": "r²SCAN", "starting_structure": "a calculated one from the Alexandria database"}, "ground_state": {"method": "r²SCAN", "program": "dft", "energy_above_hull_meV_per_atom": 8, "magnetic_order": "none"}, "notes_on_the_results": {"notes": ["The remaining notes are on the crystal's structure and ground state.", "The crystal lies 8 meV per atom above another structure of this formula, one from the Materials Project in space group Cc too but with its atoms arranged differently."]}, "run_times": {"this_property": ["r²SCAN DFPT Raman tensors and χ⁽²⁾ with their ground state (26 atoms, 18 k-points, further k-points of its own for the field's response): 50 s on 16 vCPUs (Intel Xeon)."]}}